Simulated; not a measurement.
{"formula": "SrNi2Si3", "space_group": "Cmcm", "property": "optical response and colour of a metal", "method": {"name": "r²SCAN", "program": "dft", "known_error": "In our tests on 21 metals, its reflectance near 633 nm missed the measured one by 4 percentage points in the median, but by 19 to 28 in copper, TiN and AuAl₂, and in an earlier test by 38 in VN."}, "notes": ["The spectrum is that of independent particles, without local fields or spin–orbit coupling. The free electrons' damping isn't calculated, but taken as 0.1 eV. The transitions between bands are smeared by 0.1 eV, and their lifetimes, which would smooth peaks and dips, are left out.", "A reflectance is a flat surface's at normal incidence, and the colour is that of its mirror reflection in daylight. They and ε are means over polarisations. The film is free-standing and has that mean ε, and the sunlight is AM1.5G. The sphere is far smaller than the wavelength, and a value for a range is a mean over photon energy.", "The lowest plasmon is taken as the first energy at which ε₁ rises through zero with an ε₂ under 2, or under 5 if that zero is sharp. The strongest peak of energy loss can lie far higher. Over 8 eV ε₁ often grazes zero, so the plasmon can be many eV wide, and another zero could have counted. Its energy hasn't been tested against measurement."], "structure": {"cell": {"a": 9.947, "b": 7.438, "c": 4.949}, "sites": [["Sr", "4c", 0, 0.1496, 0.25], ["Ni", "8e", 0.3094, 0, 0], ["Si", "4c", 0, 0.5829, 0.25], ["Si", "8g", 0.1978, 0.7791, 0.25]], "relaxed_in": "r²SCAN", "starting_structure": "a calculated one from the Alexandria database"}, "values": {"unscreened_plasma_energy_of_free_electrons_eV": 2.31, "least_unscreened_plasma_energy_over_polarisations_eV": 1.78, "polarisation_of_plasmon_and_onset": "along a", "lowest_plasmon_eV": 16.34, "interband_onset_eV": null, "reflectance_percent": {"450 nm": 45, "550 nm": 53, "633 nm": 57, "650 nm": 57}, "permittivity_at_633_nm": {"ε1": -1.2, "ε2": 21}, "interband_ε2": {"0.5 eV": 44, "0.75 eV": 46, "1 eV": 42, "1.25 eV": 33, "1.5 eV": 29, "2 eV": 20, "3 eV": 13, "5 eV": 11}, "plasmonic_quality_−ε1/ε2_at_633_nm": 0.06, "colour_CIELAB": {"L*": 78, "a*": 2, "b*": 7, "C*": 8}, "sunlight_absorbed_by_an_opaque_piece_percent": 44, "daylight_through_a_10_nm_film_percent": 26, "width_of_hyperbolic_range_eV": 0.0, "absorption_of_a_small_sphere_in_water_um2_per_um3": {"400 to 700 nm": 16, "700 to 1350 nm": 4.2}, "mean_interband_ε2_from_800_to_2500_nm": 39}, "ground_state": {"method": "r²SCAN", "program": "dft", "energy_above_hull_meV_per_atom": 47, "magnetic_order": "none"}, "notes_on_the_results": {"notes": ["The free electrons' plasma energy is 2.31 eV (2.8 along a, 1.8 along b and 2.3 along c). The plasmon is given for light polarised along a, where the crystal conducts best. That polarisation's ε₁ first rises through zero at 0.41 eV, but with an ε₂ of 52 that is too damped to count as a plasmon. The lowest zero that is sharp, or has little loss, is the plasmon at 16.34 eV.", "Up to 8 eV, the mean ε₂ of the transitions between bands has a local peak of 11 at 5.0 eV. For light polarised along a, the ε₂ of the transitions between bands is already over 1 at 0.3 eV, the lowest energy that is looked at, so no onset is given. A clear window, in which it stays under 1 just above the plasmon, is looked for only where the plasmon lies under 5 eV.", "At 633 nm, by axis, ε is −7.6 + 18i along a, −0.69 + 21i along b and 4.7 + 23i along c. Depending on the polarisation, it reflects 62% along a, 55% along b and 53% along c, a contrast of 9 points.", "The absorption of a small sphere of it in water has no strong, clear peak between 0.5 and 5 eV, but rises to 43 μm² per μm³ by 5 eV. The sphere's plasmon needs ε₁ near −3.5 and a small ε₂.", "From 2.29 eV to 5.58 eV, ε₁ is negative for one polarisation and positive for another, and that is the widest of several such stretches. But to count as hyperbolic it has to be larger in size than ε₂ in both, and no such range is 0.05 eV wide. Within that stretch it comes nearest at 5.15 eV, where ε is 2.0 + 8.2i along a, −0.85 + 9.4i along b and −3.1 + 13i along c."]}, "run_times": {"this_property": ["r²SCAN single point with independent-particle optics (12 atoms, 288 k-points, 144-point k-mesh for the optics, 145 bands, k·p interpolation between the k-points): 1.9 min on 4 vCPUs (AMD EPYC)."]}}